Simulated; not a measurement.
{"formula": "ErAl", "space_group": "Pbcm", "property": "Bader charges", "method": {"name": "r²SCAN, with Bader's analysis of the density", "program": "our DFT code", "known_error": "In our tests on ten compounds of lanthanides with 4f in the core, our DFT code's charge on the lanthanide was 0.03 to 0.08 e higher than VASP's, and no other element's differed by more."}, "notes": ["Sites are numbered by element in the order of the structure's list, and are given only where an element's atoms differ by 0.05 e or more.", "A Bader charge is not an oxidation state: in a salt it's usually smaller, and in an alloy it also counts how the atoms share the space.", "Our own script averages the atoms' charges, and gives any maximum of the density on a bond between two like atoms of a non-metal or metalloid to those atoms.", "Electrons between the atoms, as in an electride, count as an atom's unless the density has a maximum there.", "The remaining notes are on the crystal's structure and ground state.", "Er is calculated as trivalent, with its 4f electrons held in the core, so their moment and levels are left out. Its PAW file is pslibrary's, regenerated with an added f projector that was set by agreement with VASP."], "caution": "The crystal's structure or ground state is in some doubt; see the notes after the results.", "structure": {"cell": {"a": 5.774, "b": 11.281, "c": 5.553}, "sites": [["Er", "4d", 0.0997, 0.1675, 0.25], ["Er", "4d", 0.338, 0.484, 0.25], ["Al", "4c", 0.5672, 0.25, 0], ["Al", "4d", 0.1609, 0.9018, 0.25]], "relaxed_in": "r²SCAN", "starting_structure": "a calculated one from the Materials Project"}, "values": {"mean_charges_e": {"Er": 1.21, "Al": -1.21}, "charges_of_unlike_sites_e": {"Al1": -0.94, "Al2": -1.48}, "mean_basin_volumes_Å3": {"Er": 18.9, "Al": 26.3}}, "ground_state": {"method": "r²SCAN", "program": "our DFT code", "energy_above_hull_meV_per_atom": 0, "magnetic_order_without_4f_moments": "none"}, "notes_on_the_results": {"notes": ["The remaining notes are on the crystal's structure and ground state.", "Learned potentials relaxed some other structures of this formula and put them higher, and DFT didn't calculate them, so one may still be lower."]}, "run_times": {"this_property": ["Our DFT code, r²SCAN single point with Bader charges (16 atoms, 252 k-points): 20 s on 16 vCPUs (AMD EPYC)."]}}